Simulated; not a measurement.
{"formula": "Ag3AuTe2", "space_group": "Ibam", "property": "Bader charges", "method": {"name": "r²SCAN+rVV10, with Bader's analysis of the density", "program": "our DFT code", "known_error": "In our tests on over 100 crystals, our DFT code's and VASP's mean charges of an element differed by 0.01 e in the median, and by about 0.3 e at most, in perchlorates, where our DFT code's match a calculation with all the electrons."}, "notes": ["Sites are numbered by element in the order of the structure's list, and are given only where an element's atoms differ by 0.05 e or more.", "A Bader charge is not an oxidation state: in a salt it's usually smaller, and in an alloy it also counts how the atoms share the space.", "Our own script averages the atoms' charges, and gives any maximum of the density on a bond between two like atoms of a non-metal or metalloid to those atoms.", "Electrons between the atoms, as in an electride, count as an atom's unless the density has a maximum there.", "The values leave out spin–orbit coupling.", "The remaining notes are on the crystal's structure and ground state.", "r²SCAN+rVV10 puts Cu's and Ag's filled d levels too high, so such a compound's gap is typically 0.6 to 1.1 eV too narrow, and can close."], "structure": {"cell": {"a": 7.48, "b": 10.156, "c": 7.737}, "sites": [["Ag", "4a", 0, 0, 0.25], ["Ag", "8g", 0, 0.2902, 0.25], ["Au", "4d", 0.5, 0, 0], ["Te", "8j", 0.2081, 0.1431, 0]], "relaxed_in": "r²SCAN+rVV10", "starting_structure": "a calculated one from the Alexandria database"}, "values": {"mean_charges_e": {"Ag": 0.23, "Au": -0.27, "Te": -0.22}, "charges_of_unlike_sites_e": {"Ag1": 0.19, "Ag2": 0.26}, "mean_basin_volumes_Å3": {"Ag": 20.7, "Au": 25.0, "Te": 30.0}}, "ground_state": {"method": "r²SCAN+rVV10", "program": "our DFT code", "energy_above_hull_meV_per_atom": 85, "magnetic_order": "none"}, "notes_on_the_results": {"notes": ["The remaining notes are on the crystal's structure and ground state.", "Another structure of this formula, a measured one (COD 1509890) in space group I4_132, lies 82 meV per atom below the crystal.", "Spin–orbit coupling takes the ground state's density of states at the Fermi level from 0.10 to 0.04 per eV per atom."]}, "run_times": {"this_property": ["Our DFT code, r²SCAN+rVV10 single point with Bader charges (12 atoms, 300 k-points): 17 s on 16 vCPUs (AMD EPYC)."]}}